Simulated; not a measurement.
{"material": "amorphous Ge₂₇Te₄₆Se₂₇", "family": "selector and phase-change alloys", "design": {"base": "Te", "second": "Ge", "second_percent": 27, "third": "Se", "third_percent": 27, "fourth": null, "fourth_percent": 0}, "nominal_atomic_percent": {"Ge": 27.0, "Se": 27.0, "Te": 46.0}, "method": "One cell of this glass, which learned potentials quenched from the melt and DFT then relaxed. One cell's values scatter about the glass's. The melts were cooled under a load, which was chosen to bring six trial glasses near their measured densities. So fast a quench leaves more disorder than a real glass has, and the composition may really crystallise or unmix. VASP then calculated the cells in r²SCAN+rVV10 at one k-point, without spin. A cell counts as relaxed if no force is over 0.15 eV/Å. A learned potential proposes how the ions follow a strain or a field, and directions in which it slides are pinned. That can leave one cell's modulus a fifth too high. The moduli are Voigt's averages, an upper bound. Neighbours are counted within 0.4 Å of the sum of their covalent radii but not across four-membered rings, and their means are over the atoms. The mean bond length averages each kind of bond's median. The formation energy is from the elements' crystals and molecules, whose runs had their own cutoff and k-meshes, with no correction. The electrons' responses are plain r²SCAN's. The spectrum is of independent electrons on a finer mesh, with the empty bands raised by HSE06's shift. Tauc's line is fitted where α is 100,000 to 400,000 per cm. The index is at 1550 nm, from that spectrum alone. The index leaves out the defects' absorption, below the Tauc gap or under 0.25 eV in r²SCAN. A nearly gapless cell's index can be a fifth from the others'.", "check_against_measurements": {"summary": "Against measurements on chalcogenide films and glasses, this method's mean error, and its root-mean-square error in a change, were: density 3% low and 4% (32 cases, and 1 with no value); Young's modulus 14% low and 20% (32 cases); index 7% high and 11% (18 cases); dielectric constant κ 4% high and 24% (8 cases, and 2 with no value); Tauc gap 22% low and 29% (27 cases). Over amorphous materials of all sorts, they were 1% high and 2% for 50 bond lengths, and 1% high and 13% for 53 coordination numbers. Between like materials the Tauc gap did no better than predicting no change. There were too few cases to judge dielectric constant κ. No formation energy or thermal conductivity was compared.", "properties": {"density": {"bar": "met", "least_change_taken_as_resolved": "10%"}, "Young's modulus": {"bar": "missed, with an error in a change of 20%, against a bar of 13% and 44% for predicting no change", "least_change_taken_as_resolved": "22%"}, "refractive index": {"bar": "missed, with an error in a change of 11%, against a bar of 3.5% and 22% for predicting no change", "least_change_taken_as_resolved": "13%"}, "mean bond length": {"bar": "missed, with an error in a change of 2.7% among films, against a bar of 2% and 22% for predicting no change", "least_change_taken_as_resolved": "4%"}, "mean coordination number": {"bar": "missed, with an error in a change of 13% (15% among films), against a bar of 10% and 69% for predicting no change", "least_change_taken_as_resolved": "17%"}}, "failed": {"Tauc gap, between like materials": "an error in a change of 29%, against a bar of 9% and 24% for predicting no change"}}, "atoms_in_the_cell": {"Ge": 27, "Se": 27, "Te": 46}, "density_g_per_cm3": 4.914, "youngs_modulus_gpa": 16.352, "mean_coordination": 2.58, "mean_bond_length_angstrom": 2.556, "formation_energy_ev_per_atom": -0.05, "bulk_modulus_gpa": 12.919, "shear_modulus_gpa": 6.343, "failures": [], "structure_from_the_learned_potential": {"cubic_cell_side_angstrom": 14.924, "positions_angstrom": {"Ge": [[14.773, 13.841, 10.841], [0.576, 7.768, 12.929], [4.046, 10.827, 2.663], [4.952, 13.87, 2.017], [12.019, 13.275, 1.321], [13.128, 0.032, 5.074], [13.584, 9.377, 6.868], [13.504, 12.53, 4.876], [2.765, 14.088, 13.082], [6.348, 11.178, 8.082], [11.444, 14.016, 12.641], [8.286, 0.638, 9.123], [8.197, 4.172, 8.761], [9.009, 0.756, 2.118], [7.522, 10.245, 11.72], [7.04, 8.878, 8.62], [10.981, 2.934, 4.435], [14.51, 7.875, 9.444], [11.115, 6.11, 10.717], [4.392, 9.211, 5.879], [4.362, 7.204, 1.386], [13.043, 0.634, 1.53], [2.495, 1.082, 9.68], [3.924, 11.107, 11.309], [0.776, 13.916, 7.358], [14.569, 4.608, 4.478], [5.455, 2.807, 8.968]], "Se": [[12.341, 8.102, 8.462], [5.222, 9.394, 1.118], [12.467, 12.432, 14.081], [4.145, 11.178, 7.232], [8.836, 9.086, 10.129], [12.454, 13.458, 10.561], [3.176, 3.327, 9.318], [0.706, 12.915, 12.821], [4.11, 12.167, 13.576], [0.283, 1.248, 10.514], [0.831, 9.068, 7.766], [9.164, 13.527, 12.308], [6.294, 4.297, 7.322], [9.541, 6.043, 8.66], [6.043, 0.589, 8.253], [2.785, 0.219, 7.477], [5.932, 12.127, 3.393], [0.511, 6.698, 5.181], [0.772, 12.448, 9.207], [9.608, 2.376, 8.166], [13.914, 0.581, 7.228], [14.51, 0.992, 3.356], [2.785, 9.447, 4.155], [4.05, 7.166, 6.981], [10.824, 0.654, 5.174], [3.967, 14.9, 11.174], [14.81, 9.336, 11.295]], "Te": [[5.356, 8.96, 12.321], [3.052, 4.093, 2.839], [13.554, 6.002, 13.295], [6.189, 14.178, 14.588], [1.104, 12.35, 5.364], [2.048, 3.995, 13.238], [11.062, 8.885, 13.35], [4.817, 7.814, 9.49], [6.651, 9.014, 4.538], [5.669, 5.998, 14.357], [2.444, 0.919, 0.063], [9.553, 13.382, 8.432], [14.207, 1.334, 14.252], [11.558, 1.599, 13.265], [7.538, 1.653, 0.195], [9.886, 4.715, 12.725], [8.261, 0.977, 11.734], [4.495, 3.54, 14.598], [2.594, 12.827, 1.776], [12.946, 6.573, 1.011], [5.112, 1.167, 3.388], [8.996, 10.648, 13.879], [13.613, 8.311, 4.424], [9.558, 13.139, 2.004], [1.188, 9.315, 14.885], [12.496, 4.042, 9.719], [7.575, 0.542, 4.355], [4.96, 6.009, 3.641], [6.33, 12.309, 10.476], [12.601, 4.116, 6.069], [7.846, 12.556, 6.476], [2.657, 6.428, 12.051], [1.756, 6.996, 1.338], [13.336, 11.402, 2.547], [7.862, 7.466, 6.544], [9.795, 8.223, 2.852], [1.828, 3.436, 5.257], [10.658, 7.787, 5.341], [6.889, 3.712, 10.987], [12.197, 11.538, 6.859], [9.019, 5.561, 2.09], [14.908, 5.328, 10.134], [14.161, 4.22, 1.902], [9.007, 7.072, 13.847], [8.655, 4.206, 4.422], [11.121, 2.489, 1.787]]}}, "structure_relaxed_by_dft": {"cubic_cell_side_angstrom": 14.988, "positions_angstrom": {"Ge": [[14.898, 13.921, 10.879], [0.688, 7.841, 13.069], [4.133, 10.909, 2.627], [4.997, 14.018, 2.118], [12.06, 13.358, 1.228], [13.245, 0.019, 5.039], [13.62, 9.442, 6.947], [13.583, 12.592, 4.849], [2.826, 14.213, 13.152], [6.362, 11.126, 8.088], [11.496, 14.093, 12.616], [8.317, 0.608, 9.176], [8.33, 4.162, 8.858], [9.077, 0.787, 2.158], [7.275, 10.169, 11.811], [6.916, 8.794, 8.684], [11.014, 2.891, 4.42], [14.717, 7.965, 9.52], [11.137, 6.218, 10.792], [4.362, 9.153, 5.849], [4.461, 7.216, 1.397], [13.076, 0.632, 1.469], [2.573, 1.089, 9.695], [3.811, 11.381, 11.336], [0.815, 13.985, 7.379], [14.664, 4.653, 4.404], [5.555, 2.813, 9.1]], "Se": [[12.481, 8.215, 8.644], [5.298, 9.431, 1.125], [12.541, 12.5, 14.049], [4.163, 11.142, 7.176], [8.602, 8.834, 10.365], [12.58, 13.573, 10.563], [3.259, 3.331, 9.32], [0.793, 12.994, 12.863], [4.239, 12.327, 13.618], [0.353, 1.258, 10.503], [0.846, 9.185, 7.744], [9.268, 13.448, 12.246], [6.398, 4.33, 7.467], [9.692, 6.023, 8.608], [6.078, 0.592, 8.309], [2.859, 0.173, 7.506], [6.021, 12.203, 3.36], [0.437, 6.742, 5.226], [0.782, 12.507, 9.222], [9.704, 2.324, 8.256], [14.049, 0.612, 7.182], [14.596, 0.935, 3.279], [2.816, 9.526, 4.075], [3.951, 7.085, 6.923], [10.928, 0.589, 5.156], [4.028, 14.985, 11.227], [0.2, 9.428, 11.346]], "Te": [[4.998, 9.064, 12.314], [3.177, 4.053, 2.757], [13.575, 6.257, 13.407], [6.227, 14.486, 14.776], [1.111, 12.379, 5.392], [2.15, 3.838, 13.255], [10.885, 9.201, 13.602], [4.555, 7.839, 9.391], [6.642, 8.903, 4.581], [5.735, 6.033, 14.377], [2.417, 0.992, 0.039], [9.535, 13.395, 8.483], [14.213, 1.352, 14.245], [11.567, 1.615, 13.256], [7.541, 1.88, 0.387], [9.894, 4.808, 12.772], [8.25, 0.841, 11.785], [4.555, 3.573, 14.717], [2.654, 12.91, 1.768], [12.935, 6.751, 1.071], [5.21, 1.178, 3.615], [8.554, 10.555, 14.112], [13.584, 8.37, 4.508], [9.565, 13.229, 1.777], [1.348, 9.307, 0.088], [12.56, 4.185, 9.775], [7.703, 0.428, 4.419], [5.051, 6.002, 3.645], [6.336, 12.307, 10.468], [12.663, 4.135, 5.96], [7.822, 12.592, 6.512], [2.663, 6.356, 12.156], [1.875, 6.863, 1.337], [13.424, 11.522, 2.488], [7.854, 7.37, 6.65], [9.772, 8.169, 2.904], [1.811, 3.425, 5.164], [10.659, 7.752, 5.395], [7.045, 3.685, 11.125], [12.24, 11.607, 6.83], [9.035, 5.525, 2.102], [14.956, 5.425, 10.358], [14.157, 4.367, 1.845], [8.96, 7.15, 13.984], [8.661, 4.115, 4.423], [11.187, 2.52, 1.777]]}}, "run_times": ["melt and quench on a learned NEP in LAMMPS, and an anneal on PET-MAD-S 1.6, 6 runs (100 atoms): 746 to 1,008 s each on 4 vCPUs (AMD EPYC).", "r²SCAN+rVV10 relaxation in VASP, 6 runs (100 atoms): 616 to 2,088 s each on 16 vCPUs (AMD EPYC, Intel Xeon).", "r²SCAN response to a field in VASP, 4 runs (100 atoms): 1,910 to 5,613 s each on 16 vCPUs (AMD EPYC, Intel Xeon).", "r²SCAN+rVV10 force constants in VASP, 3 runs (100 atoms): 879 to 3,626 s each on 16 vCPUs (AMD EPYC).", "r²SCAN+rVV10 elastic constants in VASP, 6 runs (100 atoms): 946 to 1,399 s each on 16 vCPUs (AMD EPYC, Intel Xeon).", "HSE06 levels in VASP, 4 runs (100 atoms): 211 to 315 s each on 16 vCPUs (AMD EPYC, Intel Xeon).", "r²SCAN optical spectrum in VASP, 4 runs (100 atoms): 539 to 957 s each on 16 vCPUs (AMD EPYC, Intel Xeon)."]}